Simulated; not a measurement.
{"formula": "Ba2Zn3AlSn4", "space_group": "P-4m2", "property": "optical response and colour of a metal", "method": {"name": "r²SCAN", "program": "dft", "known_error": "In our tests on 21 metals, its reflectance near 633 nm missed the measured one by 4 percentage points in the median, but by 19 to 28 in copper, TiN and AuAl₂, and in an earlier test by 38 in VN."}, "notes": ["The spectrum is that of independent particles, without local fields or spin–orbit coupling. The free electrons' damping isn't calculated, but taken as 0.1 eV. The transitions between bands are smeared by 0.1 eV, and their lifetimes, which would smooth peaks and dips, are left out.", "A reflectance is a flat surface's at normal incidence, and the colour is that of its mirror reflection in daylight. They and ε are means over polarisations. The film is free-standing and has that mean ε, and the sunlight is AM1.5G. The sphere is far smaller than the wavelength, and a value for a range is a mean over photon energy.", "The lowest plasmon is taken as the first energy at which ε₁ rises through zero with an ε₂ under 2, or under 5 if that zero is sharp. The strongest peak of energy loss can lie far higher. Over 8 eV ε₁ often grazes zero, so the plasmon can be many eV wide, and another zero could have counted. Its energy hasn't been tested against measurement."], "values": {"unscreened_plasma_energy_of_free_electrons_eV": 4.34, "least_unscreened_plasma_energy_over_polarisations_eV": 0.82, "polarisation_of_plasmon_and_onset": "across c", "lowest_plasmon_eV": 11.71, "interband_onset_eV": null, "reflectance_percent": {"450 nm": 60, "550 nm": 55, "633 nm": 55, "650 nm": 55}, "permittivity_at_633_nm": {"ε1": 4.6, "ε2": 26}, "interband_ε2": {"0.5 eV": 24, "0.75 eV": 18, "1 eV": 18, "1.25 eV": 18, "1.5 eV": 19, "2 eV": 25, "3 eV": 17, "5 eV": 5.3}, "colour_CIELAB": {"L*": 79, "a*": 1, "b*": -4, "C*": 4}, "sunlight_absorbed_by_an_opaque_piece_percent": 41, "daylight_through_a_10_nm_film_percent": 18, "width_of_hyperbolic_range_eV": 0.59, "absorption_of_a_small_sphere_in_water_um2_per_um3": {"400 to 700 nm": 12, "700 to 1350 nm": 5.2}, "mean_interband_ε2_from_800_to_2500_nm": 19}, "structure": {"cell": {"a": 4.812, "c": 11.227}, "sites": [["Ba", "2g", 0, 0.5, 0.248], ["Zn", "1a", 0, 0, 0], ["Zn", "2g", 0, 0.5, 0.6305], ["Al", "1b", 0.5, 0.5, 0], ["Sn", "1c", 0.5, 0.5, 0.5], ["Sn", "1d", 0, 0, 0.5], ["Sn", "2g", 0, 0.5, 0.8704]], "relaxed_in": "r²SCAN", "starting_structure": "a calculated one from the Alexandria database"}, "ground_state": {"method": "r²SCAN", "program": "dft", "energy_above_hull_meV_per_atom": 8, "magnetic_order": "none"}, "notes_on_the_results": {"notes": ["The free electrons' plasma energy is 4.34 eV (5.3 across c and 0.8 along c). The plasmon is given for light polarised across c, where the crystal conducts best. That polarisation's ε₁ first rises through zero at 1.52 eV, but with an ε₂ of 18 that is too damped to count as a plasmon. The lowest zero that is sharp, or has little loss, is the plasmon at 11.71 eV.", "Up to 8 eV, the mean ε₂ of the transitions between bands has a local peak of 26 at 1.9 eV. For light polarised across c, the ε₂ of the transitions between bands is already over 1 at 0.3 eV, the lowest energy that is looked at, so no onset is given. A clear window, in which it stays under 1 just above the plasmon, is looked for only where the plasmon lies under 5 eV.", "At 633 nm, depending on the polarisation, it reflects 54% across c and 57% along c, a contrast of 3 points.", "The absorption of a small sphere of it in water has no strong, clear peak between 0.5 and 5 eV, but rises to 91 μm² per μm³ by 5 eV. The sphere's plasmon needs ε₁ near −3.5 and a small ε₂.", "From 0.3 eV, the lowest energy that is looked at, to 0.89 eV the crystal is hyperbolic: ε₁ is negative for one polarisation and positive for another, and in both larger in size than ε₂. The loss matters least at 0.36 eV, where ε is −223 + 97i across c and 28 + 12i along c. Its upper end is set by the negative ε₁, and just beyond it ε is −23 + 23i across c."]}, "run_times": {"this_property": ["r²SCAN single point with independent-particle optics (10 atoms, 256 k-points, 128-point k-mesh for the optics, 141 bands, k·p interpolation between the k-points): 2.0 min on 4 vCPUs (AMD EPYC)."]}}